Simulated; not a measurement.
{"formula": "ZrS2", "space_group": "P-3m1", "property": "one free layer's structure and bands, and the energy to peel it off the crystal", "method": {"name": "r²SCAN+rVV10, with HSE06 for the gap that is marked so", "program": "dft", "known_error": "In our tests its exfoliation energies lay within the wide scatter of measurements for three crystals and 35% under the one measurement for a fourth, the gaps of 11 monolayers were on average a fifth narrower than tunnelling spectra give on a substrate (which itself narrows them), and the ionisation energies of three dichalcogenides were within 0.15 eV of the usual values on a substrate, so that with the narrow gaps their affinities came out 0.4 to 0.6 eV too large, while wide-gap BN's ionisation energy was 1.5 eV too small. Those tests were all without HSE06."}, "notes": ["The layer's values leave out spin–orbit coupling.", "The shortest contact between the crystal's layers is S–S.", "The layer was relaxed with about 14 Å of vacuum between its images, keeping its symmetry, and wasn't tested for distortions or unstable vibrations. Its cell is converged to about 0.3% by its stress, with any steps made between relaxations in fixed cells.", "The space group and the ground state are the bulk crystal's, as are the sizes of the errors in the later notes, though their warnings about the method hold for the layer too.", "The remaining notes are on the crystal's structure and ground state.", "A crystal with this formula and space group has been made, but this one began from another, predicted structure, and needn't have the same arrangement of atoms.", "The gap in r²SCAN+rVV10 is typically 20 to 30% too narrow, by our tests."], "caution": "Some of these results are doubtful; see the notes after them.", "values": {"exfoliation_energy_meV_per_Å2": 18.0, "exfoliation_energy_meV_per_atom": 70, "layer_band_gap_eV": 1.52, "layer_gap_is_direct": false, "layer_least_direct_gap_eV": 2.02, "layer_valence_top_at": "Γ", "layer_conduction_bottom_at": "M", "layer_band_gap_hse06_eV": 2.02, "layer_ionisation_energy_eV": 6.79, "layer_electron_affinity_eV": 5.27, "layer_magnetic_order": "none", "layer_thickness_between_outermost_nuclei_Å": 2.88, "layer_strain_when_freed_percent": 0.0, "layer_spacing_in_the_crystal_Å": 5.86, "shortest_contact_between_layers_Å": 3.66}, "structure": {"free_layer": {"layer_group_in_its_standard_setting": "p-3m1", "cell": {"a": 3.674, "b": 3.674, "gamma": 120.0}, "columns": ["element", "x", "y", "height_Å"], "atoms": [["Zr", 0.0, 0.0, 0.0], ["S", 0.3333, 0.6667, -1.441], ["S", 0.6667, 0.3333, 1.441]], "relaxed_in": "r²SCAN+rVV10"}, "bulk_crystal": {"cell": {"a": 3.674, "c": 5.862}, "sites": [["Zr", "1a", 0, 0, 0], ["S", "2d", "1/3", "2/3", 0.2461]], "relaxed_in": "r²SCAN+rVV10", "starting_structure": "a guess, made by putting other elements into another crystal's structure, and relaxing or resizing it with learned potentials"}}, "ground_state": {"method": "r²SCAN+rVV10", "program": "dft", "energy_above_hull_meV_per_atom": 0, "magnetic_order": "none"}, "notes_on_the_results": {"notes": ["Where the edges lie is less sure than the gap, since other valleys may come close.", "In HSE06, by the DFT code, at the same positions and without spin–orbit coupling, the layer's gap is 2.02 eV, indirect by 0.58 eV. The crystal's gap in HSE06 is 1.67 eV.", "The remaining notes are on the crystal's structure and ground state.", "The crystal's relaxation began in space group P-3m1 with 9 atoms in the primitive cell, and ended within 0.03 Å of a smaller cell in that group."]}, "run_times": {"this_property": ["r²SCAN+rVV10 single point, 7 runs (3 atoms): from 3 s to 5 s (both of those: 180 k-points) on 4 vCPUs (AMD EPYC), summing to 25 s.", "r²SCAN+rVV10 relaxation in a fixed cell, 2 runs (3 atoms, 36 k-points, cell with vacuum): 4 s (3 steps) and 4 s (4 steps) on 4 vCPUs (AMD EPYC).", "r²SCAN+rVV10 single point with band energies, 2 runs (3 atoms, 36 k-points, cell with vacuum): 4 s (bands at 8 k-points) and 6 s (bands at 38 k-points) on 4 vCPUs (AMD EPYC).", "HSE06 single point with band energies, 2 runs (3 atoms, bands at 3 k-points): 7 s (72 k-points, cell with vacuum) and 8 s (288 k-points) on 16 vCPUs (AMD EPYC).", "Together these used 6.9 vCPU-minutes."]}}